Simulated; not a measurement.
{"formula": "Co2Ni8Pd", "space_group": "C2/m", "property": "relaxed structure and formation energy", "method": {"name": "r²SCAN", "program": "dft", "known_error": "On magnetic metals in our tests, it missed measured formation enthalpies by 0.08 eV per atom and volumes by 2% on average. Its competing phases and elements may have used any of our builds. Put on one zero, their energies agreed within 0.13 meV per atom in nine of ten, but about one magnetic run in fifty ended in another state."}, "notes": ["A learned potential took the relaxation's first steps, and DFT finished it. No distortion of lower symmetry was looked for, except any that an order of spins or orbitals brings, so the crystal may be unstable against one.", "The hull is built from a list of measured and predicted phases of these elements, in the same method. Most of those were relaxed by a learned potential and then loosely by DFT, which in a few left the potential's cell as it was.", "In our tests the cohesive energies of 22 transition metals missed by 0.4 eV per atom on average, and a compound carries its elements' errors in proportion.", "The states at the Fermi level are averaged over about 0.1 eV.", "A label such as Ni1 counts that element's sites, in the structure's order.", "The formation energy is relative to ferromagnetic fcc Co (lower in r²SCAN than its usual form), ferromagnetic fcc Ni and fcc Pd (ferromagnetic in r²SCAN, unlike the real metal; the moments lower that metal by about 10 meV per Pd atom).", "Our list of phases has no other structure of this formula, so none was compared.", "r²SCAN puts the magnetic metals Cr, Fe and Co too low in energy beside many of their compounds, so one that has been made can seem unstable, most of all where that element is among its competing phases. In our tests, the formation energies of CoSb, Co₂P, Zr₂Co, HfCo₂, FeGe, FeSi and Cr₃Si lay about 0.1 to 0.2 eV per atom above measured ones, but those of Pt's alloys with Cr or Fe (CrPt₃, FePt, FePt₃ and Fe₃Pt) lay about as far below.", "r²SCAN can give a metal moments that are too large, or that the real one lacks, and can choose the wrong order."], "structure": {"cell": {"a": 12.785, "b": 3.51, "c": 5.566, "beta": 104.73}, "sites": [["Co", "4i", 0.271, 0, 0.3674], ["Ni", "4i", 0.0927, 0, 0.461], ["Ni", "4i", 0.1851, 0, 0.9079], ["Ni", "4i", 0.359, 0, 0.809], ["Ni", "4i", 0.4504, 0, 0.2815], ["Pd", "2a", 0, 0, 0]], "relaxed_in": "r²SCAN", "before_relaxation": {"source": "a calculated one from the Alexandria database", "space_group": "C2/m", "cell": {"a": 12.891, "b": 3.549, "c": 5.644, "beta": 105.11}, "sites": [["Co", "4i", 0.2714, 0, 0.3658], ["Ni", "4i", 0.0937, 0, 0.4624], ["Ni", "4i", 0.1853, 0, 0.9095], ["Ni", "4i", 0.3584, 0, 0.8073], ["Ni", "4i", 0.4508, 0, 0.2808], ["Pd", "2a", 0, 0, 0]]}}, "values": {"formation_energy_eV_per_atom": 0.014, "energy_above_hull_meV_per_atom": 26, "cohesive_energy_eV_per_atom": 4.6, "band_gap_eV": 0.0, "states_at_fermi_level_per_eV_per_atom": 0.99, "unenhanced_sommerfeld_coefficient_mJ_per_K2_per_mol_of_atoms": 2.34, "density_g_per_cm3": 9.54, "volume_Å3_per_atom": 10.98, "magnetic_order": "ferromagnetic", "kind_of_order_is_decided_in_this_method": true, "net_moment_μB_per_formula_unit": 9.89, "dimensions_of_bonding": 3, "is_polar": false, "nearest_neighbours_Å": {"Ni–Ni": 2.42, "Co–Ni": 2.43, "Ni–Pd": 2.54}, "neighbours": {"Co": "10 Ni at 2.43 to 2.51 Å and 2 Co at 2.44 Å [cuboctahedron]", "Ni1": "8 Ni at 2.42 to 2.54 Å, 3 Co (1 at 2.46 and 2 at 2.49 Å) and 1 Pd at 2.54 Å [cuboctahedron]", "Ni2": "8 Ni at 2.42 to 2.52 Å, 3 Co (2 at 2.49 and 1 at 2.51 Å) and 1 Pd at 2.55 Å [cuboctahedron]", "Ni3": "7 Ni at 2.42 to 2.61 Å, 3 Co (1 at 2.43 and 2 at 2.44 Å) and 2 Pd at 2.55 Å [cuboctahedron]", "Ni4": "9 Ni at 2.42 to 2.61 Å, 1 Co at 2.46 Å and 2 Pd at 2.54 Å [cuboctahedron]", "Pd": "12 Ni (6 at 2.54 and 6 at 2.55 Å) [cuboctahedron]"}, "shortest_distances_of_other_pairs_Å": {"Pd–Pd": 3.51, "Co–Pd": 3.55}, "lowest_mixture_of_other_formulas": [{"formula": "CoNi8", "space_group": "I4/mmm", "share_of_atoms": 0.662, "formation_energy_eV_per_atom": -0.007, "structure_is_from": "Alexandria"}, {"formula": "CoNi", "space_group": "Pmma", "share_of_atoms": 0.216, "formation_energy_eV_per_atom": -0.024, "structure_is_from": "our own calculations"}, {"formula": "NiPd3", "space_group": "P4/mmm", "share_of_atoms": 0.121, "formation_energy_eV_per_atom": -0.023, "structure_is_by_analogy": true}], "energy_above_that_mixture_meV_per_atom": 26}, "run_times": {"relaxation_and_ground_state": ["The learned potential PET-OMat, first guess at the structure, which DFT may not use (11 atoms): 13 s on 4 vCPUs (AMD EPYC).", "r²SCAN single point, 2 runs (11 atoms): 16 s (392 k-points, light settings) and 22 s (80 k-points, spin-polarised) on 4 vCPUs (AMD EPYC).", "r²SCAN single point, 47 runs (spin-polarised): from 12 s (11 atoms, 392 k-points, light settings) to 3.7 min (44 atoms, 108 k-points, light settings) on 16 vCPUs, summing to 26 min.", "r²SCAN relaxation, 3 runs (spin-polarised): from 26 s (11 atoms, 336 k-points, 5 steps) to 63 s (11 atoms, 336 k-points, 6 steps) on 16 vCPUs (AMD EPYC), summing to 2.5 min.", "r²SCAN single point, 4 runs (11 atoms, 392 k-points, spin-polarised, light settings): 2.2 to 13 min each on 16 vCPUs (AMD EPYC), summing to 29 min.", "r²SCAN single point with band energies, 2 runs (11 atoms, 800 k-points, bands at 241 k-points, spin-polarised): 46 s to 2.4 min each on 16 vCPUs.", "Together these used 16 vCPU-hours."]}}